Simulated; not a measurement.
{"formula": "CeTl2Sn", "space_group": "P4/mmm", "property": "orbital make-up of the electronic states", "method": {"name": "r²SCAN, with Löwdin's projections of the states", "program": "our DFT code", "known_error": "In our tests on 61 crystals, our DFT code and VASP agreed within 0.05 eV on a centre and 1 point on a share nine times in ten, but another choice of orbitals often changes a share by 10 to 60% of itself, and typically moves a centre by 0.1 eV, or by 0.3 for an early metal's d and 0.7 for a metal's p."}, "notes": ["Our DFT code projects the states on free atoms' orbitals, made orthogonal by Löwdin's method, and our own script averages over energy, so counts and shares are approximate.", "A shell's centre is the mean energy of the middle 80% of its filled states, over all its element's atoms, and its marks are the means around their 10% and 90% points. Its count includes its share of the bonds, so a formally empty shell has one too.", "Energies are from the Fermi level, and states are counted down to −12 eV, or −17 for Ce 5d, Tl 6s, Tl 6p, Sn 5s and Sn 5p. A shell may have gaps between its marks, so its centre is a mean and needn't be a level. Weight in a distant band can pull a mark far out, and the centre too.", "Densities of states are of both spins, and are converged to about 5%, except beside narrow peaks and in dips. Those at the Fermi level are averaged over about 0.1 eV, so beside a steep edge they take in its tail.", "The rest of the states lies in shells that aren't named, such as most elements' outer s, or in no orbital, as between the atoms. Most metals' empty p shells aren't projected on, so their neighbours' counts and shares take in part of that weight.", "The d shell of Ce is wide enough to take in part of the neighbours' states, so its weight in the filled states and at the Fermi level can be too high.", "These states are calculated without spin–orbit coupling, which would split Ce 4f, Sn 5p and Tl 6p.", "The remaining notes are on the crystal's structure and ground state.", "r²SCAN leaves the 4f electron of trivalent Ce at the Fermi level, which can make an insulator a metal. A partly filled 4f shell has several states in r²SCAN, and a calculation can end in one that is up to 0.1 eV per atom above the lowest.", "r²SCAN can give a metal moments that are too large, or that the real one lacks, and can choose the wrong order."], "caution": "The crystal's structure or ground state is in some doubt; see the notes after the results.", "values": {"filled_shells": {"Ce 5d": {"electrons_per_atom": 2.3, "centre_eV": -2.39, "lower_mark_eV": -7.1, "upper_mark_eV": -0.4}, "Ce 4f": {"electrons_per_atom": 1.2, "centre_eV": -0.5, "lower_mark_eV": -1.2, "upper_mark_eV": -0.1}, "Tl 6s": {"electrons_per_atom": 1.4, "centre_eV": -6.3, "lower_mark_eV": -8.8, "upper_mark_eV": -2.9}, "Tl 6p": {"electrons_per_atom": 1.7, "centre_eV": -2.85, "lower_mark_eV": -7.9, "upper_mark_eV": -0.6}, "Sn 5s": {"electrons_per_atom": 1.4, "centre_eV": -6.85, "lower_mark_eV": -9.0, "upper_mark_eV": -3.8}, "Sn 5p": {"electrons_per_atom": 2.4, "centre_eV": -2.18, "lower_mark_eV": -6.6, "upper_mark_eV": -0.6}}, "states_at_the_fermi_level_per_eV_per_atom": 0.7, "mean_states_per_eV_per_atom_in_ranges_from_the_fermi_level": {"−1.5 to 0 eV": 0.74, "−0.3 to 0 eV": 0.63, "0 to 0.3 eV": 0.87, "0 to 1.5 eV": 1.98}, "shares_at_the_fermi_level_percent": {"Ce 4f": 35, "Tl 6p": 23, "Ce 5d": 18, "Sn 5p": 13, "Tl 6s": 6, "Sn 5s": 2, "the rest": 2}, "states_at_the_fermi_level_per_eV_per_atom_of_its_element": {"Ce 5d": 0.51, "Ce 4f": 0.98, "Tl 6s": 0.082, "Tl 6p": 0.32, "Sn 5s": 0.058, "Sn 5p": 0.35}}, "structure": {"cell": {"a": 4.743, "c": 4.91}, "sites": [["Ce", "1a", 0, 0, 0], ["Tl", "2e", 0, 0.5, 0.5], ["Sn", "1c", 0.5, 0.5, 0]], "relaxed_in": "r²SCAN", "starting_structure": "a calculated one from the Open Quantum Materials Database"}, "ground_state": {"method": "r²SCAN", "program": "our DFT code", "energy_above_hull_meV_per_atom": 0, "magnetic_order": "antiferromagnetic"}, "notes_on_the_results": {"notes": ["Within 1.5 eV of the Fermi level the density of states, per eV and atom and averaged over about 0.1 eV, is highest (4.75) at +1.40 eV. Within 1.5 eV of the Fermi level it is lowest (0.62) at −0.20 eV.", "The remaining notes are on the crystal's structure and ground state.", "In its magnetic order, a distortion strains the crystal by up to 0.9%, which is averaged out in the structure that is given."]}, "run_times": {"this_property": ["Our DFT code, r²SCAN single point with density of states (8 atoms, 288 k-points, 1,400-point k-mesh for the density of states, spin-polarised): 49 s on 16 vCPUs (Intel Xeon)."]}}